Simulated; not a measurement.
{"material": "GaN with Ca on 12.5% of the cation sites and Sn on 12.5% of the cation sites, stress-free", "wanted": "its permittivity, stiffness and piezoelectric constants", "series": ["GaN with 6 Ca on cation sites and 6 X on cation sites, in a cell of 48 formula units, stress-free: the element X changes", "GaN with 6 X on cation sites and 6 Sn on cation sites, in a cell of 48 formula units, stress-free: the element X changes", "GaN with n Ca on cation sites and n Sn on cation sites, in a cell of 48 formula units, stress-free: the number n changes"], "method": "Plane-wave PAW DFT in our DFT code, at 0 K, in a neutral periodic cell of 48 formula units, Ga36Ca6Sn6N48, with a smooth cutoff centred at 570 eV (510 in HSE06). Structures were searched with the learned potential PET-MAD, and relaxed on the forces of r²SCAN+rVV10. The cations are in one fixed quasi-random arrangement. The cell's a and c are relaxed, and it keeps its hexagonal shape. Values in r²SCAN, PBEsol, LDA and HSE06 are each relaxed again in that functional, on its own lattice. Gaps are between the last filled and the first empty level on four k-points that include Γ, after a search for lower electronic states. Optical permittivities and Born charges are by perturbation theory, on k-points that our DFT code refines. The ions' harmonic response, the stiffness and the Berry phases are by finite differences on a shifted 2×2×2 k-mesh, and in HSE06 on those four points.", "definitions": "Permittivities are relative and at fixed strain, stiffnesses are at fixed field, and piezoelectric constants are the proper ones. All are those of one domain, with no part from moving walls, hopping defects or a change of phase. Axis 3 is c, from a cation to the anion that it bonds along c, and the tensors are averaged about it. d33f = e33/C33 and e31f = e31 − e33·C13/C33 are a clamped film's, kt² = e33²/(e33² + ε₀·ε33·C33), and the sound speed is the longitudinal one at open circuit. The effective polar frequency is that at which one vibration with all the Born charges' strength would give the ions' part of the permittivity. The shifts are means along axis 3, for a field or a strain along it, and linearity is tested only there. Coordinations are Hoppe's effective ones.", "known_errors": ["Mean errors of r²SCAN+rVV10 against measurements at room temperature, with marks that were set beforehand: undoped wurtzites' stiffness, 5% on 15 values (mark 10%); undoped wurtzites' piezoelectric constants, 17% on 6 values (mark 20%); undoped wurtzites' static permittivity, 8% on 5 values (mark 15%); d33 in wurtzite alloys other than AlScN, 57% on 4 values (mark 30%), which misses; their gain in d33, 37% on 6 changes with doping (mark 50%); wurtzites' optical permittivity, 12% on 11 values (mark 10%) and 37% on 5 changes with doping (mark 50%), which misses.", "For GaN alone, the sizes were off by these amounts: static permittivity +0 to +1% (2 values); stiffness −2 to +5% (5 values); optical permittivity +1% (1 value).", "Most alloys' measured values are films' or resonators', and laboratories differ by up to about half, so that error may not all be the method's. Strained films, GaN's piezoelectric constants and hosts other than AlN, GaN and ZnO weren't checked against measurements.", "Against denser k-meshes, in three alloys, the semilocal permittivities, stiffnesses and e33 moved by 0.2% at most, and the shears' e by under 2%.", "In 8 polar cells VASP, along our DFT code's patterns of shifts, differed on average by 12.6% in the ions' part of ε33, 1.2% in e33 and 0.3% in C33.", "In 12 nitride alloys, the standard deviation between two or three quasi-random arrangements was 0 to 8% in e33, 1 to 12% in d33f and 0 to 5% in ε33."], "doubts": ["Some of these results are doubtful; see the notes after them."], "phases": {"wurtzite": {"static_permittivity_33": {"r²SCAN+rVV10": 11.97, "r²SCAN": 12.04, "PBEsol": 12.95, "LDA": 12.4, "HSE06": 11.41}, "static_permittivity_11": {"r²SCAN+rVV10": 10.76, "r²SCAN": 10.84, "PBEsol": 11.58, "LDA": 11.11, "HSE06": 10.27}, "optical_permittivity_33": {"r²SCAN+rVV10": 6.06, "r²SCAN": 6.04, "PBEsol": 6.82, "LDA": 6.53, "HSE06": 5.5}, "optical_permittivity_11": {"r²SCAN+rVV10": 5.89, "r²SCAN": 5.88, "PBEsol": 6.57, "LDA": 6.32, "HSE06": 5.38}, "e33_C_per_m2": {"r²SCAN+rVV10": 1.09, "r²SCAN": 1.01, "PBEsol": 1.05, "LDA": 1.14, "HSE06": 1.01}, "e31_C_per_m2": {"r²SCAN+rVV10": -0.47, "r²SCAN": -0.44, "PBEsol": -0.46, "LDA": -0.5, "HSE06": -0.44}, "e15_C_per_m2": {"r²SCAN+rVV10": -0.33, "r²SCAN": -0.3, "PBEsol": -0.31, "LDA": -0.34, "HSE06": -0.3}, "d33_pm_per_V": {"r²SCAN+rVV10": 5.8, "r²SCAN": 5.3, "PBEsol": 5.9, "LDA": 6.0, "HSE06": 5.2}, "d31_pm_per_V": {"r²SCAN+rVV10": -2.6, "r²SCAN": -2.4, "PBEsol": -2.7, "LDA": -2.8, "HSE06": -2.3}, "d15_pm_per_V": {"r²SCAN+rVV10": -4.4, "r²SCAN": -4.0, "PBEsol": -4.5, "LDA": -4.7, "HSE06": -3.8}, "d33f_pm_per_V": {"r²SCAN+rVV10": 3.88, "r²SCAN": 3.62, "PBEsol": 3.96, "LDA": 4.03, "HSE06": 3.55}, "e31f_C_per_m2": {"r²SCAN+rVV10": -0.86, "r²SCAN": -0.79, "PBEsol": -0.84, "LDA": -0.92, "HSE06": -0.79}, "thickness_coupling_kt2_percent": {"r²SCAN+rVV10": 3.8, "r²SCAN": 3.3, "PBEsol": 3.5, "LDA": 4.0, "HSE06": 3.4}, "C33_GPa": {"r²SCAN+rVV10": 281, "r²SCAN": 278, "PBEsol": 266, "LDA": 284, "HSE06": 284}, "C11_GPa": {"r²SCAN+rVV10": 280, "r²SCAN": 277, "PBEsol": 265, "LDA": 282, "HSE06": 285}, "C12_GPa": {"r²SCAN+rVV10": 124, "r²SCAN": 120, "PBEsol": 116, "LDA": 126, "HSE06": 121}, "C13_GPa": {"r²SCAN+rVV10": 101, "r²SCAN": 97, "PBEsol": 95, "LDA": 104, "HSE06": 98}, "C44_GPa": {"r²SCAN+rVV10": 74, "r²SCAN": 75, "PBEsol": 70, "LDA": 73, "HSE06": 78}, "sound_speed_along_c_km_per_s": {"r²SCAN+rVV10": 7.14, "r²SCAN": 7.11, "PBEsol": 6.94, "LDA": 7.09, "HSE06": 7.17}, "gap_eV": {"r²SCAN+rVV10": 0.83, "r²SCAN": 0.83, "PBEsol": 0.47, "LDA": 0.6, "HSE06": 1.68}, "lattice_constants_A": {"r²SCAN+rVV10": [3.295, 5.298], "r²SCAN": [3.303, 5.311], "PBEsol": [3.299, 5.306], "LDA": [3.268, 5.257], "HSE06": [3.302, 5.303]}, "what_explains_them_in_r²SCAN+rVV10": {"c_over_a": 1.608, "mean_u": 0.3804, "least_and_most_buckling_of_a_column_A": [0.34, 0.77], "volume_per_cation_site_A3": 24.91, "density_g_per_cm3": 5.743, "by_element": {"Ga": {"coordination": 3.9, "bond_A": 1.955, "bader_charge_e": 1.64, "born_charge_11_33_e": [2.69, 2.78], "shift_against_N_pm_per_MV_per_cm": 0.27, "shift_against_N_pm_per_percent_of_strain": 0.7}, "Sn": {"coordination": 4.0, "bond_A": 2.064, "bader_charge_e": 2.01, "born_charge_11_33_e": [3.25, 3.41], "shift_against_N_pm_per_MV_per_cm": 0.38, "shift_against_N_pm_per_percent_of_strain": 1.64}, "Ca": {"coordination": 4.0, "bond_A": 2.265, "bader_charge_e": 1.45, "born_charge_11_33_e": [2.13, 2.22], "shift_against_N_pm_per_MV_per_cm": 0.29, "shift_against_N_pm_per_percent_of_strain": 2.34}, "N": {"coordination": 3.7, "bond_A": 1.98, "bader_charge_e": -1.67, "born_charge_11_33_e": [-2.69, -2.79]}}, "largest_shear_stress_that_the_held_shape_leaves_GPa": 0.8, "effective_polar_frequency_11_33_per_cm": [503, 473], "ions'_part_of_the_permittivity_33": {"linear": 5.91, "between fields of ±1 MV/cm": 5.92}, "with_the_ions_clamped": {"e33_C_per_m2": -0.73, "C33_GPa": 386}, "ions'_part_of_e33_C_per_m2": {"linear": 1.83, "between strains of ±0.5%": 1.82}}}}, "changes": {"from": "GaN, stress-free", "the wurtzite phase's static permittivity along c": {"r²SCAN+rVV10": 1.43, "r²SCAN": 1.41, "PBEsol": 1.76, "LDA": 1.7, "HSE06": 1.13, "methods_agree_on_the_sign": "yes"}, "the wurtzite phase's e33, in C/m²": {"r²SCAN+rVV10": 0.3, "r²SCAN": 0.28, "PBEsol": 0.3, "LDA": 0.33, "HSE06": 0.24, "methods_agree_on_the_sign": "yes"}, "the wurtzite phase's d33 with its plane clamped, in pm/V": {"r²SCAN+rVV10": 1.92, "r²SCAN": 1.8, "PBEsol": 2.0, "LDA": 2.05, "HSE06": 1.63, "methods_agree_on_the_sign": "yes"}, "the wurtzite phase's thickness coupling kt², in %": {"r²SCAN+rVV10": 2.2, "r²SCAN": 1.9, "PBEsol": 2.0, "LDA": 2.3, "HSE06": 1.8, "methods_agree_on_the_sign": "yes"}, "the wurtzite phase's C33, in GPa": {"r²SCAN+rVV10": -123, "r²SCAN": -121, "PBEsol": -116, "LDA": -125, "HSE06": -117, "methods_agree_on_the_sign": "yes"}}, "r²SCAN+rVV10_structure_of_the_wurtzite_phase": {"cell_A": [[9.885, 0.0, 0.0], [0.0, 11.414, 0.0], [0.0, 0.0, 10.596]], "fractional_positions": {"Ga": "0.9958 0.9996 0.9960; 0.1607 0.2533 0.0016; 0.0007 0.1626 0.2498; 0.1615 0.4113 0.2512; 0.9961 0.9999 0.5019; 0.1552 0.2549 0.5008; 0.9950 0.1686 0.7473; 0.1555 0.4155 0.7494; 0.9984 0.4971 0.9954; 0.9972 0.6683 0.2572; 0.1586 0.9237 0.2586; 0.9944 0.5014 0.5078; 0.1504 0.7541 0.5047; 0.9921 0.6651 0.7439; 0.1596 0.9143 0.7433; 0.3279 0.1724 0.2600; 0.5011 0.4123 0.2559; 0.5063 0.2484 0.4989; 0.3263 0.4943 0.0073; 0.5070 0.7432 0.9944; 0.5084 0.9250 0.2598; 0.5152 0.7524 0.5048; 0.5053 0.9066 0.7456; 0.8365 0.2510 0.9923; 0.6700 0.1595 0.2574; 0.6736 0.9965 0.5053; 0.8342 0.2438 0.5051; 0.6705 0.1665 0.7397; 0.8368 0.4152 0.7482; 0.6720 0.5015 0.9969; 0.8345 0.7504 0.9924; 0.8355 0.9237 0.2554; 0.6760 0.5010 0.5083; 0.8373 0.7542 0.5051; 0.6799 0.6684 0.7470; 0.8414 0.9156 0.7475", "Sn": "0.1551 0.7503 0.9963; 0.5009 0.2574 0.0053; 0.3317 0.6685 0.2447; 0.3274 0.4961 0.5013; 0.8383 0.4107 0.2513; 0.6737 0.6721 0.2515", "Ca": "0.3345 0.9975 0.0031; 0.3353 0.9986 0.4845; 0.3252 0.1602 0.7361; 0.5062 0.4151 0.7504; 0.3345 0.6829 0.7539; 0.6703 0.9988 0.9850", "N": "0.9986 0.0018 0.1854; 0.1599 0.2510 0.1901; 0.9968 0.1652 0.4350; 0.1492 0.4198 0.4333; 0.9991 0.0064 0.6863; 0.1362 0.2624 0.6799; 0.9987 0.1665 0.9377; 0.1616 0.4183 0.9415; 0.0050 0.5053 0.1855; 0.1550 0.7553 0.1950; 0.9931 0.6613 0.4391; 0.1379 0.9055 0.4341; 0.9955 0.5017 0.6911; 0.1372 0.7554 0.6831; 0.9900 0.6562 0.9347; 0.1469 0.9138 0.9300; 0.3330 0.0021 0.2274; 0.5051 0.2485 0.2038; 0.3285 0.2009 0.4386; 0.5126 0.4218 0.4400; 0.3331 0.9661 0.6964; 0.5187 0.2372 0.6722; 0.3262 0.1881 0.9497; 0.4997 0.4323 0.9667; 0.3306 0.4894 0.2002; 0.5040 0.7576 0.1858; 0.3330 0.6752 0.4434; 0.5305 0.9030 0.4357; 0.3103 0.4948 0.6880; 0.5311 0.7489 0.6794; 0.3329 0.6589 0.9784; 0.5000 0.8882 0.9242; 0.6708 0.0008 0.2015; 0.8335 0.2419 0.1835; 0.6723 0.1641 0.4395; 0.8349 0.4119 0.4456; 0.6753 0.9982 0.6933; 0.8339 0.2513 0.6885; 0.6716 0.1911 0.9250; 0.8353 0.4168 0.9412; 0.6653 0.4980 0.1886; 0.8435 0.7561 0.1846; 0.6767 0.6625 0.4432; 0.8359 0.9157 0.4410; 0.6935 0.5108 0.6853; 0.8370 0.7534 0.6877; 0.6737 0.6618 0.9411; 0.8548 0.9031 0.9289"}}, "notes_on_the_results": {"doubts": ["In PBEsol the wurtzite phase's gap is under 0.6 eV, where a functional's error in the gap can weigh heavily on the responses."]}, "run_times": ["one phase's search with PET-MAD, and its r²SCAN+rVV10 relaxations in our DFT code, 2 runs (96 atoms): 292 to 312 s each on 8 vCPUs (Intel Xeon).", "r²SCAN+rVV10 relaxations and responses to fields and strains, for 1 phase, in our DFT code (96 atoms): 7,856 s on 16 vCPUs (Intel Xeon).", "the phases relaxed again in r²SCAN, in our DFT code, with steps from PET-MAD (96 atoms): 35 s on 8 vCPUs (AMD EPYC).", "r²SCAN relaxations and responses to fields and strains, for 1 phase, in our DFT code (96 atoms): 4,186 s on 16 vCPUs (AMD EPYC).", "the phases relaxed again in PBEsol, in our DFT code, with steps from PET-MAD (96 atoms): 39 s on 8 vCPUs (AMD EPYC).", "PBEsol relaxations and responses to fields and strains, for 1 phase, in our DFT code (96 atoms): 2,120 s on 16 vCPUs (AMD EPYC).", "the phases relaxed again in LDA, in our DFT code, with steps from PET-MAD (96 atoms): 88 s on 8 vCPUs (Intel Xeon).", "LDA relaxations and responses to fields and strains, for 1 phase, in our DFT code (96 atoms): 70 s on one H100.", "HSE06 relaxations and responses to fields and strains, for 1 phase, in our DFT code (96 atoms): 10,035 s on 16 vCPUs (AMD EPYC)."]}